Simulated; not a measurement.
{"formula": "Pt2AlSn4", "space_group": "R-3m", "property": "Bader charges", "method": {"name": "r²SCAN, with Bader's analysis of the density", "program": "our DFT code", "known_error": "In our tests on over 100 crystals, our DFT code's and VASP's mean charges of an element differed by 0.01 e in the median, and by about 0.3 e at most, in perchlorates, where our DFT code's match a calculation with all the electrons."}, "notes": ["Sites are numbered by element in the order of the structure's list, and are given only where an element's atoms differ by 0.05 e or more.", "A Bader charge is not an oxidation state: in a salt it's usually smaller, and in an alloy it also counts how the atoms share the space.", "Our own script averages the atoms' charges, and gives any maximum of the density on a bond between two like atoms of a non-metal or metalloid to those atoms.", "Electrons between the atoms, as in an electride, count as an atom's unless the density has a maximum there.", "The values leave out spin–orbit coupling.", "The remaining notes are on the crystal's structure and ground state.", "r²SCAN puts grey tin, the reference for Sn, about 0.1 eV per atom too far below white tin, the metal (against the real difference in Mehl et al., arXiv:2010.07168). So a metal's formation energy can be about 0.1 eV too high for each Sn atom, as our fit to measured intermetallics also finds, with a wide scatter. That changes its energy above the hull only where elemental Sn is a competing phase."], "structure": {"cell": {"a": 4.504, "c": 26.17}, "sites": [["Pt", "6c", 0, 0, 0.0961], ["Al", "3a", 0, 0, 0], ["Sn", "6c", 0, 0, 0.203], ["Sn", "6c", 0, 0, 0.3852]], "relaxed_in": "r²SCAN", "starting_structure": "a calculated one from the Alexandria database"}, "values": {"mean_charges_e": {"Pt": -1.64, "Al": 1.53, "Sn": 0.44}, "charges_of_unlike_sites_e": {"Sn1": 0.7, "Sn2": 0.17}, "mean_basin_volumes_Å3": {"Pt": 26.0, "Al": 9.9, "Sn": 22.8}}, "ground_state": {"method": "r²SCAN", "program": "our DFT code", "energy_above_hull_meV_per_atom": 87, "magnetic_order": "none"}, "run_times": {"this_property": ["Our DFT code, r²SCAN single point with Bader charges (7 atoms, 722 k-points): 13 s on 4 vCPUs (AMD EPYC)."]}}